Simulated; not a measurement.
{"formula": "K2MgHfTe4", "space_group": "P2/m", "property": "spin–orbit splittings at the band edges", "method": {"name": "r²SCAN with spin–orbit coupling", "program": "dft", "known_error": "In our tests on 11 semiconductors with no atom heavier than tellurium, r²SCAN's split-off energies were typically 5% under the measured ones (in Carrier and Wei, arXiv:cond-mat/0403409), while its gaps are usually too narrow, and its spin splittings have had only one test against measurement (Sakano et al., arXiv:1205.3005)."}, "notes": ["The bands, and so the gap, were made self-consistent with spin–orbit coupling, with no atom moved.", "The crystal has an inversion, which with time reversal keeps every level twofold, so no band's spins are split.", "The remaining notes are on the crystal's structure and ground state.", "Without spin–orbit coupling, a narrow gap in r²SCAN+rVV10 of a compound of Sb, Te, Hg or Tl can be too wide as well as too narrow.", "With spin–orbit coupling a gap in r²SCAN+rVV10 is usually too narrow, so it needn't be nearer the real one than the gap without."], "caution": "Some of these results are doubtful; see the notes after them.", "structure": {"cell": {"a": 7.467, "b": 4.255, "c": 8.416, "beta": 107.1}, "sites": [["K", "1a", 0, 0, 0], ["K", "1e", 0.5, 0.5, 0], ["Mg", "1f", 0, 0.5, 0.5], ["Hf", "1g", 0.5, 0, 0.5], ["Te", "2m", 0.2396, 0, 0.6964], ["Te", "2n", 0.2747, 0.5, 0.2983]], "relaxed_in": "r²SCAN+rVV10", "starting_structure": "a calculated one from the Alexandria database"}, "values": {"r²SCAN_gap_without_the_coupling_eV": 0.71, "r²SCAN_gap_with_the_coupling_eV": 0.44, "valence_top_at": "Γ", "conduction_bottom_at": "Γ", "valence_spin_splitting_meV": 0, "valence_spin_splitting_coefficient_α_eV_Å": 0, "conduction_spin_splitting_meV": 0, "conduction_spin_splitting_coefficient_α_eV_Å": 0}, "ground_state": {"method": "r²SCAN+rVV10", "program": "dft", "energy_above_hull_meV_per_atom": 4, "magnetic_order": "none"}, "notes_on_the_results": {"notes": ["Without the coupling, the valence edge at Γ has three levels within 513 meV. With it, the second pair of levels there lies 297 meV lower than the first, and the third 907 meV lower. The closest fit to one threefold level has a split-off energy of 624 meV. That doesn't count as a value, since levels so far apart may be unrelated, and fit by chance.", "Without the coupling, the conduction edge isn't a threefold level that lies clear of the other bands, so it gets no split-off energy."]}, "run_times": {"this_property": ["r²SCAN single point, 2 runs (8 atoms): 12 s (36 k-points) and 37 s (160 k-points) on 4 vCPUs (Intel Xeon).", "r²SCAN single point with band energies (8 atoms, 96 k-points, bands at 168 k-points): 8 s on 16 vCPUs (Intel Xeon).", "r²SCAN single point with band energies (8 atoms, 96 k-points, bands at 38 k-points): 14 s on 4 vCPUs (Intel Xeon).", "r²SCAN+SOC single point with band energies (8 atoms, 60 k-points, with a search for the band edges over many further k-points): 17 s on 16 vCPUs (Intel Xeon).", "Together these used 11 vCPU-minutes."]}}